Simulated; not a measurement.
{"material": "amorphous Al₆₃Si₃₂Ti₅ oxide", "nominal_atomic_percent": {"Al": 23.46, "O": 62.76, "Si": 11.92, "Ti": 1.86}, "how_its_cells_were_made": "The learned potential PET-MAD-S 1.6 cooled 6 melts of about 102 atoms (starting temperature 3500 to 4200 K) at 78 to 93 K/ps, with its pressure corrected to DFT's, to 45% of their starting temperature, and then to 300 K in a few ps. VASP, in r²SCAN+rVV10 without spin, then relaxed each glass's atoms and volume at 0 K. Springs kept the hot anions from pairing. So fast a quench leaves more disorder than a real glass has, and the composition may really crystallise or unmix.", "cell": "Number 2 of 6. One cell's values scatter about the glass's.", "atoms_in_the_cell": {"Al": 24, "O": 64, "Si": 12, "Ti": 2}, "structure": {"method": "A learned potential's quench, last relaxed in r²SCAN+rVV10 by our DFT code.", "cubic_cell_side_angstrom": 10.842, "positions_angstrom": {"Al": [[10.44, 1.77, 4.81], [3.03, 10.47, 0.03], [2.7, 4.24, 1.02], [2.14, 9.45, 2.72], [5.68, 6.95, 3.6], [4.99, 0.65, 5.36], [2.11, 0.56, 4.71], [5.65, 9.92, 9.28], [7.12, 8.94, 5.62], [9.38, 2.58, 7.8], [3.98, 3.03, 6.89], [2.17, 3.79, 4.86], [2.96, 0.5, 8.01], [8.42, 10.15, 8.26], [8.13, 0.35, 3.82], [0.18, 0.55, 7.37], [7.29, 2.26, 5.95], [7.78, 8.57, 3.07], [4.98, 8.6, 1.16], [9.11, 2.09, 0.48], [6.65, 4.42, 7.24], [7.19, 1.98, 9.39], [2.11, 7.4, 0.52], [1.61, 3.36, 8.15]], "O": [[5.93, 9.86, 0.25], [10.51, 1.07, 0.77], [8.91, 2.36, 9.6], [1.22, 4.85, 8.92], [5.97, 3.05, 9.96], [6.19, 7.93, 2.2], [4.02, 3.82, 4.95], [5.33, 1.92, 6.5], [7.56, 9.1, 7.23], [4.96, 4.23, 7.86], [9.24, 3.44, 1.58], [3.07, 2.22, 8.31], [10.53, 5.83, 2.19], [3.34, 6.73, 8.51], [10.09, 5.02, 10.63], [8.3, 9.6, 4.49], [1.16, 8.15, 1.99], [7.26, 10.41, 2.42], [5.45, 5.72, 9.79], [1.14, 8.16, 7.78], [3.25, 0.47, 6.24], [9.53, 1.23, 3.45], [5.32, 9.68, 5.31], [3.57, 9.58, 1.63], [7.5, 1.28, 0.45], [2.51, 5.91, 1.28], [5.55, 8.25, 8.9], [7.58, 5.85, 7.29], [0.98, 3.59, 1.28], [2.32, 1.12, 0.47], [3.33, 3.03, 2.2], [5.09, 1.03, 1.52], [0.5, 0.41, 5.65], [9.29, 0.62, 7.58], [5.62, 5.3, 3.35], [3.52, 8.44, 6.66], [9.27, 8.1, 2.34], [7.41, 2.81, 7.68], [1.45, 0.2, 2.91], [2.68, 9.56, 4.41], [1.89, 9.18, 10.6], [6.85, 0.94, 4.88], [1.89, 6.45, 6.14], [9.12, 2.43, 5.84], [9.7, 9.48, 9.29], [6.93, 0.22, 8.91], [2.33, 3.73, 6.6], [0.3, 7.47, 4.2], [9.96, 6.18, 5.99], [9.64, 4.29, 7.75], [4.18, 7.54, 4.2], [4.02, 7.64, 0.04], [5.76, 2.77, 3.25], [9.87, 6.63, 8.56], [1.37, 10.63, 8.4], [3.52, 3.99, 10.34], [3.94, 1.06, 3.92], [7.02, 7.57, 4.51], [0.33, 2.23, 7.86], [4.0, 10.6, 9.33], [0.77, 7.12, 10.22], [6.6, 3.93, 5.47], [1.35, 2.29, 4.35], [0.95, 4.91, 4.41]], "Si": [[0.54, 6.22, 5.22], [0.07, 5.8, 9.5], [5.49, 4.02, 4.24], [4.63, 7.07, 9.44], [10.4, 4.5, 1.28], [4.46, 2.0, 2.66], [6.49, 0.29, 1.19], [4.91, 4.18, 9.59], [9.2, 5.75, 7.35], [3.92, 8.78, 5.15], [2.46, 7.39, 7.3], [10.66, 7.37, 2.66]], "Ti": [[0.55, 8.93, 9.29], [1.07, 1.58, 1.64]]}}, "density": {"method": "The volume that VASP's r²SCAN+rVV10 gave after the learned potential's quench.", "known_error": "It was 4% from the measured density (root mean square) in 45 oxide glasses and dense films.", "g_per_cm3": 2.74}, "thermal_conductivity": {"method": "Calculated by the harmonic theory of Allen and Feldman, in r²SCAN+rVV10 without spin, by our plane-wave PAW DFT code. That relaxed the cell's atoms again at its volume, to 0.003 eV/Å, and found its force constants by perturbation theory, at 500 eV and Γ. They were interpolated to 4×4×4 wavevectors, with the long-ranged forces of the Born charges. A mode's diffusivity sums its couplings to the others by the heat flux, and we gave that sum's delta function a Gaussian's standard deviation of 1.5 meV, which is four spacings of the lower half of the modes. The modes have Bose–Einstein statistics, and the structure is frozen at every temperature. Anharmonicity, the long free paths of sound waves, any electrons' heat and a film's interfaces are left out.", "known_error": "It usually reads low, and it failed its check on films. For about 55 bulk oxide glasses at room temperature, it gave a median 0.8 of the measured value, and 0.65 to 1.1 for eight in ten. About a quarter of those were measured as diffusivities, which we multiplied by our own heat capacities. For 19 oxide and nitride films the median was 0.8 too, but that range was 0.5 to 1.6, and it predicted the changes between one laboratory's films no better than assuming none. In–Zn and In–Ga–Zn oxides read 0.45 to 0.75, and no oxide of Hf or Zr could be checked. Other temperatures are nearly unchecked, and the cold values can be much lower still, as Si₃N₄'s was at 100 K.", "at_300_k_w_per_m_k": 1.06, "along_x_y_and_z_at_300_k_w_per_m_k": [1.18, 0.995, 1.02], "by_temperature_w_per_m_k": {"100 K": 0.454, "150 K": 0.684, "200 K": 0.852, "250 K": 0.973, "300 K": 1.06, "400 K": 1.18, "500 K": 1.25, "600 K": 1.3}}, "dielectric_response": {"method": "Perturbation theory in r²SCAN+rVV10 by our DFT code, on a shifted 2×2×2 mesh, with the ions' part from the harmonic modes at Γ. One soft mode can dominate that part in a cell.", "known_error": "These weren't themselves checked against measurements. In 356 oxide cells both constants were a median 2% above those of a method in VASP, whose static constant erred by about 25% against measured oxides. That one was 1.6 to 1.8 times too high for five of nine films with much La or Zr, and only 0.4 to 0.6 of the four highest measured constants, those of Nb₂O₅, SrTa₂O₆, LaLuO₃ and a bismuth borate.", "electronic_dielectric_constant": 2.59, "static_dielectric_constant": 6.25, "mean_born_charges_e": {"Al": 2.72, "O": -1.74, "Si": 3.24, "Ti": 3.77}}, "run_times": ["r²SCAN+rVV10 relaxation, perturbation theory with a field and Allen–Feldman sums in our DFT code (102 atoms): 375 s on 16 vCPUs (AMD EPYC)."]}